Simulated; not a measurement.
{"material": "amorphous SiO₂/largely crystalline HfO₂ with an oxide layer of 50% Ba and 50% La", "family": "dipole layers between amorphous silica and largely crystalline hafnia", "design": {"dopant": "Ba", "codopant": "La", "share": 50}, "added_cations_1e14_per_cm2": {"Ba": 3.63, "La": 3.63}, "method": "Learned potentials made this structure. NEP89 quenched the two films, and PET-MAD relaxed them, and then, with every mass set to 25 u, melted the middle of the stack at 5000 K, held it at 3200 K for 4.5 ps, cooled it to 1400 K in 9 ps and then to 100 K, and relaxed it. r²SCAN at 500 eV (PAW, Γ point, dipole correction) then relaxed it for up to 12 steps, towards 0.12 eV/Å. Atoms tagged 0 stayed where the potentials put them, and those tagged 2 moved as one body. The undoped stacks' and crystalline oxides' values were calculated beforehand in the DFT code, with the same PAW files. A threshold shift is the vacuum step of a blank, which is the same stack with a layer of HfO₂, less this stack's.", "check_against_measurements": "This method missed its check: for six elements, differences between mean shifts were 0.32 V off, where 0.25 was allowed and predicting no change gives 0.44. That supports a large change's direction, and not its size. The other quantities are unchecked. No measured shift was compared for Ba.", "limits": "There is no silicon channel, gate metal or fixed charge, and the layer was put at the interface by hand. The potentials have no explicit long-range electrostatics. PET-MAD's energies favour large dipoles more than r²SCAN's do, so it probably exaggerates differences between layers. The slab's free faces can set its gap. The melt's height is fixed by an assumed volume for each oxide, which the added thickness mostly repeats.", "note": "This is one small glass. Its step scatters from glass to glass by 0.6 to 1.2 V, depending on the layer, so only the mean of many is a prediction. A state's shares are as the DFT code divides it among the atoms, and another division would give other shares.", "zero_of_the_shifts": "The blank only adds HfO₂ to HfO₂, which should shift nothing, yet its vacuum step lies 0.26 ± 0.05 V from that of the stack with no layer, for an unknown cause. So the zero of these shifts is unsure by about that much, and those from the blank were mostly more negative than the measured ones.", "threshold_shift_of_all_cells_V": {"mean": -1.017, "standard_error": 0.071, "cells": 128, "mean_from_the_stack_with_no_layer": -0.752}, "r2SCAN": {"vacuum_step_hafnia_less_silica_eV": -1.241, "slab_gap_eV": 4.169, "highest_filled_state_shares": {"Si": 0.03, "O": 0.95, "Hf": 0.0, "Ba": 0.02, "La": 0.0}, "lowest_empty_state_shares": {"Si": 0.0, "O": 0.4, "Hf": 0.59, "Ba": 0.0, "La": 0.01}, "threshold_shift_V": -0.537, "largest_force_left_eV_per_angstrom": 0.291, "dopants": {"Ba": {"effective_coordination_number": 4.27, "oxygen_bond_angstrom": 2.59, "share_of_its_oxygens_on_Si": 0.62, "share_of_its_oxygens_on_Hf": 0.38}, "La": {"effective_coordination_number": 5.42, "oxygen_bond_angstrom": 2.408, "share_of_its_oxygens_on_Si": 0.5, "share_of_its_oxygens_on_Hf": 0.59}}, "Si_O_Si_bridges": 40, "oxygens_on_one_Si": 16, "O_O_bonds": 0}, "structure_from_the_learned_potentials": {"cell_angstrom": [10.5, 10.5, 30.0], "elements": "Si O O Si O O O O O O O O O O Si O O O O Si O Si O Si O O O Si O O Si O Si Si O O O O O Si O O Si Si Si Si Si O O O O O O Si Si O O O Si Si Si Si O O O O O O Si Si O O O O O Hf O O Hf Hf O O O Hf Hf O Hf O Hf O O Hf O O O O O O O O O O Hf Hf O Hf O Hf Hf Hf O O Hf O O O O O O O O Hf O O O O O O Hf O O Hf O Hf Hf O Hf O Hf Hf Hf O O O O Ba O Ba O O La O La O O Ba Ba La O O La O", "tags": "011000001100101101111111010100100110011011101011111001101100001100000110122221121212221222111222221221211121111121112211121121211222111122212122111111111111111111", "positions_angstrom": [[5.218, 5.362, 8.198], [6.565, 6.554, 15.96], [8.05, 3.714, 9.458], [4.324, 3.213, 6.309], [1.137, 1.319, 6.124], [6.629, 0.207, 6.327], [0.399, 10.289, 8.279], [4.559, 6.758, 7.639], [1.821, 5.289, 9.713], [3.787, 0.364, 10.747], [2.836, 3.386, 5.667], [2.194, 7.564, 6.855], [0.952, 8.033, 9.97], [7.838, 1.337, 8.444], [1.618, 3.639, 9.478], [9.358, 5.84, 10.363], [4.456, 1.588, 6.438], [9.242, 9.384, 10.148], [5.385, 6.76, 12.203], [0.51, 1.009, 17.582], [5.331, 5.78, 9.774], [4.422, 9.808, 9.654], [5.524, 9.738, 13.96], [6.221, 2.524, 12.12], [0.028, 6.51, 5.706], [10.074, 0.271, 12.485], [10.154, 7.907, 7.86], [1.637, 6.693, 10.613], [5.563, 3.87, 5.433], [4.366, 4.037, 7.731], [3.304, 1.749, 11.569], [4.326, 9.26, 6.486], [7.028, 4.199, 6.134], [9.37, 4.683, 9.301], [1.053, 6.575, 12.136], [3.38, 8.829, 8.851], [7.637, 2.713, 6.343], [5.303, 8.59, 10.348], [6.848, 1.363, 13.107], [1.472, 2.885, 6.403], [3.2, 7.096, 10.9], [7.724, 9.605, 12.203], [6.971, 10.272, 13.556], [0.607, 7.782, 6.536], [0.648, 5.88, 13.594], [0.201, 0.11, 6.657], [8.96, 10.366, 11.416], [7.274, 3.716, 12.396], [8.671, 1.39, 10.811], [8.972, 7.606, 18.85], [7.946, 10.141, 14.834], [1.792, 2.91, 7.995], [9.182, 0.542, 6.346], [4.816, 7.033, 10.747], [7.682, 2.185, 9.761], [9.522, 5.233, 7.756], [6.267, 2.106, 10.518], [2.524, 2.77, 10.519], [10.381, 8.952, 9.092], [7.81, 1.194, 6.842], [5.103, 0.162, 6.879], [3.623, 8.076, 7.425], [0.013, 3.527, 9.766], [1.059, 0.64, 16.137], [5.194, 0.178, 8.487], [0.514, 9.245, 5.822], [6.644, 5.122, 7.43], [0.252, 3.848, 5.93], [9.777, 5.136, 6.169], [9.542, 3.459, 16.306], [4.584, 2.562, 12.276], [8.309, 4.967, 5.447], [0.262, 4.585, 20.994], [5.484, 8.422, 22.743], [5.486, 5.703, 22.558], [1.988, 6.957, 24.14], [1.987, 5.704, 22.558], [9.636, 2.667, 14.926], [8.93, 6.266, 20.48], [5.482, 1.702, 24.132], [7.287, 10.292, 20.745], [3.733, 0.409, 24.496], [1.677, 4.488, 18.854], [7.234, 9.54, 23.028], [0.235, 4.295, 23.046], [1.982, 3.177, 22.75], [3.713, 8.486, 19.255], [7.231, 2.849, 24.566], [8.981, 1.702, 24.134], [8.984, 3.18, 22.753], [3.84, 2.034, 16.298], [5.013, 6.213, 17.038], [6.011, 2.031, 18.964], [7.234, 8.104, 24.562], [1.978, 0.454, 22.545], [8.988, 5.708, 22.564], [8.981, 0.455, 22.545], [1.986, 8.424, 22.742], [3.536, 7.498, 16.473], [0.232, 2.849, 24.567], [5.483, 0.451, 22.544], [2.049, 9.655, 18.933], [3.734, 4.292, 23.038], [2.015, 0.586, 20.428], [9.063, 4.864, 18.998], [7.316, 3.59, 18.952], [3.736, 8.105, 24.561], [0.362, 8.376, 18.932], [0.099, 3.322, 19.473], [2.059, 5.798, 20.44], [3.742, 9.749, 20.92], [3.723, 7.108, 20.739], [5.485, 6.956, 24.141], [5.249, 7.245, 18.709], [3.66, 1.72, 20.342], [1.591, 1.721, 18.616], [7.231, 0.407, 24.501], [3.738, 5.66, 24.513], [5.662, 4.79, 18.521], [0.187, 9.701, 20.834], [3.432, 4.894, 16.7], [3.735, 9.54, 23.024], [7.077, 4.421, 20.795], [0.331, 7.67, 16.942], [7.235, 5.661, 24.518], [0.351, 1.795, 20.785], [8.985, 8.427, 22.75], [8.694, 2.27, 19.612], [9.15, 0.505, 20.443], [5.485, 3.176, 22.747], [0.242, 5.661, 24.522], [1.981, 1.702, 24.133], [7.137, 7.021, 20.766], [5.394, 0.575, 20.308], [5.491, 5.968, 20.436], [9.718, 6.496, 14.086], [0.236, 9.542, 23.026], [0.23, 0.407, 24.502], [8.987, 6.959, 24.147], [1.874, 6.254, 16.713], [7.234, 4.294, 23.044], [0.344, 7.083, 20.52], [3.732, 2.85, 24.562], [0.239, 8.105, 24.56], [0.033, 4.785, 16.395], [7.865, 6.456, 12.217], [3.756, 4.583, 20.794], [3.84, 7.949, 13.749], [8.045, 3.835, 16.862], [5.022, 9.966, 18.713], [3.714, 3.147, 18.436], [2.141, 7.072, 18.702], [9.597, 2.777, 12.685], [2.367, 1.436, 12.844], [0.779, 4.275, 13.386], [10.302, 9.363, 14.666], [5.856, 0.417, 16.482], [2.255, 2.474, 14.907], [10.03, 10.452, 18.392], [1.77, 6.426, 14.674], [8.711, 6.4, 16.802], [10.144, 2.438, 17.454]]}, "structure_after_r2SCAN": {"cell_angstrom": [10.5, 10.5, 30.0], "elements": "Si O O Si O O O O O O O O O O Si O O O O Si O Si O Si O O O Si O O Si O Si Si O O O O O Si O O Si Si Si Si Si O O O O O O Si Si O O O Si Si Si Si O O O O O O Si Si O O O O O Hf O O Hf Hf O O O Hf Hf O Hf O Hf O O Hf O O O O O O O O O O Hf Hf O Hf O Hf Hf Hf O O Hf O O O O O O O O Hf O O O O O O Hf O O Hf O Hf Hf O Hf O Hf Hf Hf O O O O Ba O Ba O O La O La O O Ba Ba La O O La O", "tags": "011000001100101101111111010100100110011011101011111001101100001100000110122221121212221222111222221221211121111121112211121121211222111122212122111111111111111111", "positions_angstrom": [[5.218, 5.362, 8.198], [7.08, 6.185, 15.475], [8.047, 3.687, 9.5], [4.324, 3.213, 6.309], [1.137, 1.319, 6.124], [6.629, 0.207, 6.327], [0.399, 10.289, 8.279], [4.559, 6.758, 7.639], [1.837, 5.341, 9.646], [3.773, 0.333, 10.688], [2.836, 3.386, 5.667], [2.194, 7.564, 6.855], [0.972, 8.097, 9.98], [7.838, 1.337, 8.444], [1.614, 3.709, 9.422], [9.281, 5.865, 10.38], [4.456, 1.588, 6.438], [9.062, 9.332, 9.898], [5.44, 6.775, 12.19], [1.112, 0.675, 17.145], [5.364, 5.757, 9.765], [4.449, 9.778, 9.627], [5.752, 9.384, 14.012], [6.123, 2.409, 12.15], [0.028, 6.51, 5.706], [10.217, -0.108, 12.106], [10.154, 7.907, 7.86], [1.702, 6.751, 10.565], [5.563, 3.87, 5.433], [4.366, 4.037, 7.731], [3.25, 1.694, 11.45], [4.326, 9.26, 6.486], [7.028, 4.199, 6.134], [9.322, 4.719, 9.321], [1.142, 6.664, 12.086], [3.38, 8.829, 8.851], [7.637, 2.713, 6.343], [5.346, 8.589, 10.309], [6.594, 1.149, 13.064], [1.472, 2.885, 6.403], [3.269, 7.102, 10.83], [7.652, 9.521, 11.984], [7.037, 10.099, 13.395], [0.607, 7.782, 6.536], [0.895, 5.75, 13.445], [0.201, 0.11, 6.657], [8.896, 10.228, 11.229], [6.994, 3.662, 12.53], [8.634, 1.33, 10.825], [9.482, 7.332, 18.473], [8.218, 10.048, 14.5], [1.792, 2.91, 7.995], [9.182, 0.542, 6.346], [4.893, 7.031, 10.732], [7.644, 2.161, 9.786], [9.522, 5.233, 7.756], [6.216, 2.062, 10.524], [2.468, 2.778, 10.472], [10.381, 8.952, 9.092], [7.81, 1.194, 6.842], [5.103, 0.162, 6.879], [3.623, 8.076, 7.425], [0.02, 3.573, 9.758], [1.684, 0.316, 15.713], [5.194, 0.178, 8.487], [0.514, 9.245, 5.822], [6.644, 5.122, 7.43], [0.252, 3.848, 5.93], [9.777, 5.136, 6.169], [10.038, 3.064, 15.858], [4.446, 2.452, 12.308], [8.309, 4.967, 5.447], [0.866, 4.216, 20.54], [6.03, 8.081, 22.29], [6.031, 5.362, 22.106], [2.533, 6.617, 23.687], [2.532, 5.363, 22.106], [10.106, 2.273, 14.48], [9.424, 5.967, 20.048], [6.028, 1.361, 23.679], [7.838, 9.976, 20.308], [4.278, 0.068, 24.044], [2.162, 4.278, 18.309], [7.779, 9.199, 22.576], [0.78, 3.954, 22.593], [2.527, 2.836, 22.297], [4.264, 8.157, 18.769], [7.777, 2.509, 24.113], [9.527, 1.362, 23.682], [9.53, 2.84, 22.3], [4.374, 1.767, 16.024], [5.528, 5.855, 16.549], [6.542, 1.736, 18.633], [7.779, 7.763, 24.109], [2.523, 0.113, 22.092], [9.534, 5.368, 22.112], [9.527, 0.114, 22.093], [2.532, 8.084, 22.289], [3.999, 7.13, 16.195], [0.778, 2.508, 24.115], [6.028, 0.111, 22.092], [2.594, 9.353, 18.473], [4.28, 3.951, 22.586], [2.556, 0.252, 19.985], [9.6, 4.558, 18.569], [7.86, 3.28, 18.521], [4.282, 7.765, 24.108], [0.885, 8.06, 18.537], [0.631, 3.004, 19.007], [2.577, 5.505, 20.011], [4.278, 9.404, 20.467], [4.277, 6.791, 20.29], [6.031, 6.615, 23.688], [5.79, 6.89, 18.236], [4.198, 1.379, 19.956], [2.144, 1.44, 18.197], [7.777, 0.067, 24.048], [4.283, 5.32, 24.06], [6.213, 4.468, 18.065], [0.732, 9.379, 20.39], [3.951, 4.51, 16.205], [4.281, 9.2, 22.572], [7.652, 4.144, 20.355], [0.844, 7.299, 16.602], [7.781, 5.32, 24.066], [0.88, 1.466, 20.332], [9.531, 8.086, 22.298], [9.241, 1.955, 19.155], [9.697, 0.192, 19.992], [6.03, 2.836, 22.294], [0.788, 5.321, 24.069], [2.527, 1.361, 23.68], [7.641, 6.744, 20.344], [5.933, 0.224, 19.9], [6.03, 5.671, 19.981], [10.021, 6.346, 14.1], [0.782, 9.202, 22.574], [0.775, 0.067, 24.049], [9.533, 6.618, 23.694], [2.334, 5.826, 16.466], [7.78, 3.954, 22.591], [0.853, 6.751, 20.13], [4.278, 2.509, 24.109], [0.785, 7.764, 24.108], [0.532, 4.378, 15.966], [7.821, 6.028, 12.494], [4.271, 4.257, 20.32], [3.814, 7.988, 13.674], [8.554, 3.42, 16.461], [5.594, 9.632, 18.298], [4.273, 2.874, 18.147], [2.645, 6.791, 18.348], [10.456, 2.367, 12.238], [2.195, 1.344, 12.626], [0.99, 4.211, 12.996], [10.537, 9.241, 14.366], [6.435, 0.288, 16.23], [2.912, 2.458, 14.701], [10.595, 10.133, 17.942], [2.154, 6.072, 14.443], [9.224, 6.068, 16.398], [10.69, 2.064, 16.995]]}, "run_times": ["melt and quench of 2 cells with the learned potential PET-MAD, 64 runs (162 atoms): 1,986 to 5,332 s each on 4 vCPUs (AMD EPYC, Intel Xeon).", "r²SCAN relaxation, 128 runs (162 atoms): 138 to 1,000 s each on 16 vCPUs (AMD EPYC, Intel Xeon).", "HSE06 single point, 4 runs (162 atoms): 457 to 751 s each on 16 vCPUs (AMD EPYC)."]}